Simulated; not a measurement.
{"formula": "Ba2CoF6", "space_group": "I4/mmm", "property": "surface energy and band edges", "of": {"face": "(0 0 1)", "terminations": ["F, with Ba at 0.46 Å beneath it as cut", "CoF2, with F at 1.96 Å beneath it as cut"]}, "method": {"name": "r²SCAN+U (U = 2.3 eV on Co) on a slab", "program": "dft", "known_error": "Magnets with a gap are untested, and on ten faces of other crystals ionisation energies were on average 0.8 eV too low in r²SCAN and 0.4 eV off in HSE06, and up to 1.7 and 1.1 too low. No slab in those tests had a U."}, "notes": ["Those differ slightly, which adds to the error of any difference between the runs, and can by itself fail a check.", "The slab was started in the crystal's magnetic order, and no other was tried at the face.", "The band edges are the crystal's own, and leave out the face's states in the gap, which either side may hold.", "The moments are sizes, for each element's outermost atoms, however deep those lie. Each is within a sphere whose radius is about 0.4 of its atom's shortest bond, so a change in that bond at the face changes the value by that alone.", "The cut breaks 23.6 Ba–F (3.17 to 3.19 Å) and 5.9 Co–F (1.96 Å) bonds per nm², for the two new faces together.", "The slab's two sides differ, so its energy and stress are their means, and any pair of numbers is in the order of the terminations.", "In the slab's middle, the orbitals that have a U started from the crystal's own filling. Near its faces they went on from a thinner slab's, which had started from that too. The free atoms were slightly shaken. The outer ions' other fillings weren't searched, and one may lie lower.", "The slab is bare and stoichiometric. A learned potential (PET-OMat) chose its cut and starting positions, from which r²SCAN+U relaxed it, with its middle held. A reconstruction may have been missed.", "The remaining notes are on the crystal's structure and ground state.", "In our tests on five chlorides and bromides, the gap in r²SCAN with a U was up to 1.5 eV too narrow. We have tested no fluoride, whose gap may be several eV too narrow.", "r²SCAN+U can choose the wrong magnetic order, or give one to a crystal that really has none."], "caution": "Some of these results are doubtful; see the notes after them.", "structure": {"cell": {"a": 4.117, "c": 16.07}, "sites": [["Ba", "4e", 0, 0, 0.3491], ["Co", "2a", 0, 0, 0], ["F", "4c", 0, 0.5, 0], ["F", "4d", 0, 0.5, 0.25], ["F", "4e", 0, 0, 0.1221]], "relaxed_in": "r²SCAN+U (U = 2.3 eV on Co)", "starting_structure": "a calculated one from the Materials Project", "slab": {"atoms": 54, "thickness_A": 24.1, "surface_cell": {"a": 5.83, "b": 5.82, "gamma": 90.0}}}, "values": {"mean_surface_energy_J_per_m2": 0.68, "ionisation_energy_eV": [5.51, 5.28], "electron_affinity_eV": [1.68, 1.45], "empty_surface_states_below_conduction_bottom_eV": 0.8, "mean_tensile_surface_stress_averaged_over_directions_N_per_m": 1.7, "outer_atoms_move_out_from_slab_middle_A": [{"F": 0.27}, {"Co": -0.05, "F": -0.05}], "moment_within_spheres_of_topmost_atoms_μB": [{"Co": 2.59}, {"Co": 2.57}], "their_moment_within_spheres_in_the_crystal_μB": [{"Co": 2.59}, {"Co": 2.59}]}, "ground_state": {"method": "r²SCAN+U", "program": "dft", "energy_above_hull_meV_per_atom": 7, "magnetic_order": "antiferromagnetic"}, "notes_on_the_results": {"notes": ["Relaxed in a learned potential, the crystal itself gains a little by distorting, which may have lowered this surface energy by up to 0.06 J/m².", "A calculation of the band edges in HSE06 failed.", "The remaining notes are on the crystal's structure and ground state.", "Another structure of this formula, one built by analogy with a form of Ba₂CuF₆, in space group Cmce, lies 5 meV per atom below the crystal."]}, "run_times": {"this_property": ["The learned potential PET-OMat, first guess at the structure, which DFT may not use (18 atoms): 10 s on 4 vCPUs (AMD EPYC).", "The learned potential PET-OMat, screening and relaxations of candidate slabs, 6 runs: from 11 s (at most 96 atoms) to 6.9 min (at most 96 atoms, 9 faces) on 16 vCPUs, summing to 16 min.", "r²SCAN+U relaxation in a fixed cell, 8 runs (spin-polarised): from 45 s (18 atoms, 48 k-points, 7 steps) to 8.2 min (108 atoms, 2 k-points, cell with vacuum, 6 steps) on 16 vCPUs (AMD EPYC), summing to 28 min.", "r²SCAN+U single point, 12 runs (spin-polarised): from 13 s (18 atoms, 63 k-points) to 7.8 min (162 atoms, 6 k-points, cell with vacuum) on 16 vCPUs (AMD EPYC), summing to 30 min.", "r²SCAN+U single point (18 atoms, 48 k-points, spin-polarised): 21 s on 4 vCPUs (AMD EPYC).", "r²SCAN+U single point with band energies, 3 runs (spin-polarised, cell with vacuum): from 3.1 min (54 atoms, 16 k-points, bands at 38 k-points) to 16 min (162 atoms, 6 k-points, bands at 11 k-points) on 16 vCPUs (AMD EPYC), summing to 28 min.", "r²SCAN+U single point with band energies (18 atoms, 24 k-points, bands at 1 k-point, spin-polarised): 16 s on 4 vCPUs (AMD EPYC).", "HSE06 single point with band energies (18 atoms, 24 k-points, bands at 1 k-point, spin-polarised): 32 s on 16 vCPUs (AMD EPYC).", "HSE06 single point (108 atoms, 2 k-points, spin-polarised, cell with vacuum): 6.2 h on 32 vCPUs (Intel Xeon).", "HSE06 single point, with its SCF unconverged, 2 runs (36 atoms, 9 k-points, spin-polarised, cell with vacuum): 4.9 to 7.5 min each on 16 vCPUs (AMD EPYC).", "r²SCAN+U relaxation in a fixed cell, with its SCF unconverged, 2 runs (4 k-points, spin-polarised, cell with vacuum): 7.6 min (54 atoms) and 53 min (90 atoms, 6 steps) on 16 vCPUs (AMD EPYC).", "r²SCAN+U relaxation in a fixed cell, 2 runs (4 k-points, spin-polarised, cell with vacuum): 43 min (54 atoms, 8 steps) and 1.9 h (90 atoms, 11 steps) on 32 vCPUs (AMD EPYC).", "Together these used 328 vCPU-hours.", "These runs were for 4 cuts of its faces together."]}}